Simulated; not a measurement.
{"formula": "Ba2YSe3", "space_group": "P-3m1", "property": "optical response and colour of a metal", "method": {"name": "r²SCAN+rVV10", "program": "dft", "known_error": "In our tests on 21 metals, its reflectance near 633 nm missed the measured one by 4 percentage points in the median, but by 19 to 28 in copper, TiN and AuAl₂, and in an earlier test by 38 in VN."}, "notes": ["The spectrum is that of independent particles, without local fields or spin–orbit coupling. The free electrons' damping isn't calculated, but taken as 0.1 eV. The transitions between bands are smeared by 0.1 eV, and their lifetimes, which would smooth peaks and dips, are left out.", "A reflectance is a flat surface's at normal incidence, and the colour is that of its mirror reflection in daylight. They and ε are means over polarisations. The film is free-standing and has that mean ε, and the sunlight is AM1.5G. The sphere is far smaller than the wavelength, and a value for a range is a mean over photon energy. The dip is the lowest clear local minimum from 390 to 750 nm, and its place is only rough.", "The lowest plasmon is taken as the first energy at which ε₁ rises through zero with an ε₂ under 2, or under 5 if that zero is sharp. The strongest peak of energy loss can lie far higher."], "structure": {"cell": {"a": 4.374, "c": 11.176}, "sites": [["Ba", "2d", "1/3", "2/3", 0.3226], ["Y", "1a", 0, 0, 0], ["Se", "1b", 0, 0, 0.5], ["Se", "2d", "1/3", "2/3", 0.8634]], "relaxed_in": "r²SCAN+rVV10", "starting_structure": "a calculated one from the Open Quantum Materials Database"}, "values": {"unscreened_plasma_energy_of_free_electrons_eV": 2.93, "least_unscreened_plasma_energy_over_polarisations_eV": 1.61, "polarisation_of_plasmon_and_onset": "across c", "lowest_plasmon_eV": 1.53, "interband_onset_eV": 0.4, "width_of_clear_window_above_plasmon_eV": 1.55, "reflectance_percent": {"450 nm": 15, "550 nm": 8, "633 nm": 4, "650 nm": 3}, "permittivity_at_633_nm": {"ε1": 2.2, "ε2": 0.55}, "dip_in_reflectance": {"wavelength_nm": 680, "reflectance_percent": 3}, "interband_ε2": {"0.5 eV": 21, "0.75 eV": 12, "1 eV": 3.5, "1.25 eV": 1.8, "1.5 eV": 1.1, "2 eV": 0.43, "3 eV": 0.61, "5 eV": 5.8}, "colour_CIELAB": {"L*": 34, "a*": -2, "b*": -18, "C*": 18}, "sunlight_absorbed_by_an_opaque_piece_percent": 67, "daylight_through_a_10_nm_film_percent": 94, "width_of_hyperbolic_range_eV": 0.19, "absorption_of_a_small_sphere_in_water_um2_per_um3": {"400 to 700 nm": 2.4, "700 to 1350 nm": 27}, "mean_interband_ε2_from_800_to_2500_nm": 8.2}, "ground_state": {"method": "r²SCAN+rVV10", "program": "dft", "energy_above_hull_meV_per_atom": 29, "magnetic_order": "none"}, "notes_on_the_results": {"notes": ["The free electrons' plasma energy is 2.93 eV (3.4 across c and 1.6 along c). The plasmon is given for light polarised across c, where the crystal conducts best. With the transitions between bands, the lowest plasmon lies at 1.53 eV, where that polarisation's ε₁ rises through zero and ε₂, with the free electrons' part, is 1.2. By axis, the lowest plasmons are: 1.53 eV across c and 1.69 eV (a zero at 0.25 eV is too damped) along c.", "Up to 8 eV, the mean ε₂ of the transitions between bands has local peaks of 30 at 0.6 eV and 7.7 at 5.9 eV. For light polarised across c, the ε₂ of the transitions between bands first reaches 1 at 0.40 eV. It stays under 1 from the plasmon up to 3.08 eV, which is a clear window of 1.55 eV.", "At 633 nm, depending on the polarisation, it reflects 5% across c and 3% along c, a contrast of 2 points.", "Between 0.5 and 5 eV, a small sphere of it in water absorbs with its most prominent peak at 1.21 eV, where its cross-section for each volume is 53 μm² per μm³ and ε is −3.1 + 1.8i for the polarisation that absorbs most. The sphere's plasmon needs ε₁ near −3.5 and a small ε₂.", "From 0.3 eV, the lowest energy that is looked at, to 0.49 eV the crystal is hyperbolic: ε₁ is negative for one polarisation and positive for another, and in both larger in size than ε₂. The loss matters least at 0.40 eV, where ε is −57 + 18i across c and 41 + 12i along c. Its upper end is set by the positive ε₁, and just beyond it ε is 50 + 55i along c."]}, "run_times": {"this_property": ["r²SCAN+rVV10 single point with independent-particle optics (6 atoms, 400 k-points, 106 bands, k·p interpolation between the k-points): 49 s on 4 vCPUs (AMD EPYC)."]}}